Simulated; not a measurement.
{"material": "amorphous SiO₂/largely crystalline HfO₂ with an oxide layer of 50% Ge and 50% Nb", "family": "dipole layers between amorphous silica and largely crystalline hafnia", "design": {"dopant": "Nb", "codopant": "Ge", "share": 50}, "added_cations_1e14_per_cm2": {"Ge": 3.63, "Nb": 3.63}, "method": "Learned potentials made this structure. NEP89 quenched the two films, and PET-MAD relaxed them, and then, with every mass set to 25 u, melted the middle of the stack at 5000 K, held it at 3200 K for 4.5 ps, cooled it to 1400 K in 9 ps and then to 100 K, and relaxed it. r²SCAN at 500 eV (PAW, Γ point, dipole correction) then relaxed it for up to 12 steps, towards 0.12 eV/Å. Atoms tagged 0 stayed where the potentials put them, and those tagged 2 moved as one body. The undoped stacks' and crystalline oxides' values were calculated beforehand in the DFT code, with the same PAW files. A threshold shift is the vacuum step of a blank, which is the same stack with a layer of HfO₂, less this stack's.", "check_against_measurements": "This method missed its check: for six elements, differences between mean shifts were 0.32 V off, where 0.25 was allowed and predicting no change gives 0.44. That supports a large change's direction, and not its size. The other quantities are unchecked. No measured shift was compared for Ge. No measured shift was compared for Nb.", "limits": "There is no silicon channel, gate metal or fixed charge, and the layer was put at the interface by hand. The potentials have no explicit long-range electrostatics. PET-MAD's energies favour large dipoles more than r²SCAN's do, so it probably exaggerates differences between layers. The slab's free faces can set its gap. The melt's height is fixed by an assumed volume for each oxide, which the added thickness mostly repeats.", "note": "This is one small glass. Its step scatters from glass to glass by 0.6 to 1.2 V, depending on the layer, so only the mean of many is a prediction. A state's shares are as the DFT code divides it among the atoms, and another division would give other shares.", "zero_of_the_shifts": "The blank only adds HfO₂ to HfO₂, which should shift nothing, yet its vacuum step lies 0.26 ± 0.05 V from that of the stack with no layer, for an unknown cause. So the zero of these shifts is unsure by about that much, and those from the blank were mostly more negative than the measured ones. This layer's mean shift is negative from the blank and positive from the stack with no layer, so the calculation doesn't show which way it moves a threshold.", "threshold_shift_of_all_cells_V": {"mean": -0.135, "standard_error": 0.064, "cells": 125, "mean_from_the_stack_with_no_layer": 0.124}, "r2SCAN": {"vacuum_step_hafnia_less_silica_eV": -1.727, "slab_gap_eV": 3.79, "highest_filled_state_shares": {"O": 0.96, "Si": 0.02, "Hf": 0.0, "Nb": 0.01, "Ge": 0.0}, "lowest_empty_state_shares": {"O": 0.3, "Si": 0.0, "Hf": 0.04, "Nb": 0.65, "Ge": 0.01}, "threshold_shift_V": 0.105, "largest_force_left_eV_per_angstrom": 0.115, "dopants": {"Ge": {"effective_coordination_number": 4.46, "oxygen_bond_angstrom": 1.798, "share_of_its_oxygens_on_Si": 0.18, "share_of_its_oxygens_on_Hf": 0.59}, "Nb": {"effective_coordination_number": 4.05, "oxygen_bond_angstrom": 1.874, "share_of_its_oxygens_on_Si": 0.24, "share_of_its_oxygens_on_Hf": 0.41}}, "Si_O_Si_bridges": 44, "oxygens_on_one_Si": 8, "O_O_bonds": 0}, "structure_from_the_learned_potentials": {"cell_angstrom": [10.5, 10.5, 29.0], "elements": "O Si O Si O O O Si Si Si Si O O O O O O O Si O O O O O O O O Si Si O O O Si Si Si Si O O O O O Si O Si Si O O Si O O O Si Si Si O O Si O O O O O O O O O O Si Si O O Si O O O O Hf O Hf O Hf O O O O O O O Hf O O O O Hf O Hf Hf Hf Hf Hf O O O O O O O O Hf Hf O O O O O O O O Hf Hf O O Hf O Hf O O Hf O Hf O Hf O O Hf O Hf O Hf Hf O Hf O O O O O O Nb Nb Ge O O O O O O O O Nb O Ge O O O Ge Ge Nb O O", "tags": "11100011011101111000110011011101001011001111000111100000000100000100000112211211111112122112122122112222121111211122211212222222211211212212112211111111111111111111111111", "positions_angstrom": [[8.824, 5.48, 12.001], [2.333, 2.178, 13.595], [6.817, 2.413, 9.818], [8.991, 2.382, 6.134], [5.299, 9.043, 7.033], [9.316, 6.219, 5.048], [5.467, 1.787, 12.183], [8.312, 10.175, 11.079], [4.609, 7.704, 7.616], [1.712, 3.108, 10.943], [5.502, 2.591, 10.78], [0.899, 9.33, 11.931], [9.418, 9.768, 7.396], [9.276, 0.392, 12.146], [6.965, 5.659, 9.572], [2.517, 7.822, 10.488], [4.308, 5.342, 9.161], [3.86, 3.095, 7.921], [1.38, 1.75, 6.493], [6.755, 5.609, 5.041], [2.595, 3.168, 12.3], [4.711, 8.024, 9.169], [10.026, 8.776, 5.047], [5.055, 3.831, 5.782], [5.479, 4.166, 11.156], [8.654, 0.496, 9.686], [8.08, 2.36, 7.488], [4.114, 8.042, 10.661], [10.128, 5.307, 11.029], [0.462, 6.668, 11.384], [10.437, 7.407, 7.246], [6.73, 10.256, 11.228], [5.292, 5.45, 5.714], [2.692, 6.386, 6.065], [2.949, 1.348, 9.174], [8.342, 5.941, 8.674], [3.394, 9.35, 16.122], [9.626, 5.424, 9.488], [0.071, 2.704, 6.406], [8.96, 0.892, 5.43], [2.146, 4.051, 9.658], [0.185, 10.498, 12.842], [0.288, 3.857, 11.279], [0.968, 8.13, 10.839], [9.948, 10.167, 5.897], [8.339, 5.241, 7.233], [8.464, 3.611, 5.215], [7.616, 1.428, 8.799], [0.975, 1.37, 13.145], [10.325, 9.849, 14.262], [4.173, 2.065, 10.036], [4.161, 2.634, 6.399], [5.199, 0.071, 7.548], [8.218, 5.172, 5.614], [0.951, 0.298, 5.895], [2.693, 2.35, 5.728], [10.4, 7.28, 5.615], [2.547, 5.174, 7.158], [3.906, 0.121, 8.526], [0.056, 8.576, 9.55], [8.208, 7.57, 8.515], [5.4, 6.366, 7.081], [3.919, 6.022, 5.031], [6.625, 0.3, 8.256], [1.715, 1.569, 8.056], [1.823, 1.552, 10.412], [4.995, 1.237, 6.422], [9.597, 8.398, 8.245], [3.162, 4.442, 8.486], [3.12, 7.67, 6.959], [1.366, 6.71, 5.213], [5.493, 5.514, 10.269], [5.438, 2.804, 20.341], [1.882, 9.718, 23.965], [1.884, 6.22, 23.969], [2.36, 3.81, 18.136], [3.938, 4.356, 19.858], [1.881, 2.717, 23.965], [7.036, 10.01, 18.042], [0.261, 6.034, 20.3], [4.141, 0.791, 19.883], [0.083, 7.941, 18.621], [2.699, 0.957, 18.411], [2.862, 6.09, 19.779], [4.72, 7.4, 15.273], [4.288, 4.47, 21.956], [5.38, 9.544, 20.204], [9.537, 4.476, 21.954], [3.033, 7.969, 23.541], [2.862, 9.632, 20.116], [0.315, 1.2, 18.425], [9.541, 7.968, 21.956], [5.948, 10.14, 16.405], [3.03, 0.968, 23.538], [6.808, 0.971, 22.152], [1.33, 6.3, 18.433], [0.447, 9.718, 22.436], [5.698, 6.22, 22.44], [4.013, 7.96, 19.849], [9.08, 8.087, 19.896], [9.534, 0.974, 21.953], [1.562, 4.47, 22.151], [9.574, 9.722, 23.904], [9.572, 2.722, 23.905], [8.125, 6.207, 20.03], [9.575, 6.22, 23.911], [3.405, 1.006, 13.896], [0.837, 9.509, 16.685], [1.37, 9.785, 18.638], [9.331, 4.575, 19.836], [6.812, 4.471, 22.15], [2.918, 2.597, 20.265], [0.27, 2.894, 20.197], [5.393, 6.199, 20.265], [4.284, 0.969, 21.955], [7.135, 6.219, 23.968], [4.325, 9.721, 23.913], [2.275, 3.182, 14.888], [6.678, 2.757, 18.722], [8.279, 0.97, 23.537], [0.141, 9.846, 20.294], [4.325, 6.217, 23.909], [8.284, 7.969, 23.54], [1.567, 7.969, 22.149], [3.03, 4.467, 23.539], [7.131, 2.722, 23.966], [6.815, 7.968, 22.151], [5.694, 2.721, 22.439], [7.133, 9.718, 23.966], [9.306, 1.115, 19.802], [2.768, 6.039, 16.771], [5.695, 9.719, 22.44], [8.157, 2.842, 20.131], [5.608, 1.026, 18.552], [0.445, 2.72, 22.436], [5.181, 4.333, 18.23], [8.282, 4.47, 23.539], [1.559, 0.969, 22.149], [3.534, 3.81, 16.255], [0.447, 6.221, 22.44], [8.043, 1.316, 18.121], [6.571, 6.222, 18.574], [4.29, 7.975, 21.958], [4.321, 2.719, 23.908], [8.178, 9.928, 19.875], [9.139, 4.255, 15.254], [10.138, 6.859, 16.245], [5.0, 6.764, 11.234], [9.947, 8.799, 15.772], [4.485, 0.221, 15.422], [3.685, 7.628, 16.703], [5.007, 4.625, 15.222], [7.515, 7.993, 18.483], [8.551, 9.518, 16.642], [6.619, 6.503, 13.533], [7.121, 6.175, 16.35], [7.828, 4.506, 18.144], [5.584, 10.084, 13.916], [8.461, 8.519, 11.381], [8.17, 7.112, 12.671], [4.346, 1.975, 16.236], [5.848, 6.118, 15.066], [2.57, 8.082, 18.201], [4.237, 9.425, 11.493], [4.972, 7.525, 18.021], [1.631, 2.375, 18.983], [5.368, 0.034, 12.278], [8.992, 5.358, 16.538], [10.315, 4.898, 18.007], [9.109, 7.605, 14.056]]}, "structure_after_r2SCAN": {"cell_angstrom": [10.5, 10.5, 29.0], "elements": "O Si O Si O O O Si Si Si Si O O O O O O O Si O O O O O O O O Si Si O O O Si Si Si Si O O O O O Si O Si Si O O Si O O O Si Si Si O O Si O O O O O O O O O O Si Si O O Si O O O O Hf O Hf O Hf O O O O O O O Hf O O O O Hf O Hf Hf Hf Hf Hf O O O O O O O O Hf Hf O O O O O O O O Hf Hf O O Hf O Hf O O Hf O Hf O Hf O O Hf O Hf O Hf Hf O Hf O O O O O O Nb Nb Ge O O O O O O O O Nb O Ge O O O Ge Ge Nb O O", "tags": "11100011011101111000110011011101001011001111000111100000000100000100000112211211111112122112122122112222121111211122211212222222211211212212112211111111111111111111111111", "positions_angstrom": [[8.849, 5.429, 11.946], [2.439, 1.942, 13.551], [6.823, 2.413, 9.826], [8.991, 2.382, 6.134], [5.299, 9.043, 7.033], [9.316, 6.219, 5.048], [5.47, 1.816, 12.222], [8.264, 10.142, 11.096], [4.609, 7.704, 7.616], [1.741, 3.053, 10.955], [5.51, 2.58, 10.794], [0.881, 9.206, 11.961], [9.418, 9.768, 7.396], [9.275, 0.283, 12.175], [6.97, 5.655, 9.573], [2.548, 7.818, 10.476], [4.307, 5.355, 9.151], [3.86, 3.095, 7.921], [1.38, 1.75, 6.493], [6.755, 5.609, 5.041], [2.624, 3.032, 12.317], [4.723, 8.03, 9.169], [10.026, 8.776, 5.047], [5.055, 3.831, 5.782], [5.468, 4.162, 11.142], [8.631, 0.477, 9.711], [8.08, 2.36, 7.488], [4.141, 8.049, 10.669], [10.158, 5.252, 10.989], [0.519, 6.588, 11.325], [10.437, 7.407, 7.246], [6.699, 10.308, 11.296], [5.292, 5.45, 5.714], [2.692, 6.386, 6.065], [2.96, 1.341, 9.169], [8.342, 5.941, 8.674], [3.415, 8.955, 16.021], [9.632, 5.384, 9.458], [0.071, 2.704, 6.406], [8.96, 0.892, 5.43], [2.186, 4.021, 9.686], [0.176, 10.37, 12.869], [0.321, 3.81, 11.28], [0.989, 8.069, 10.816], [9.948, 10.167, 5.897], [8.339, 5.241, 7.233], [8.464, 3.611, 5.215], [7.617, 1.424, 8.807], [1.042, 1.199, 13.143], [10.345, 9.749, 14.312], [4.19, 2.048, 10.038], [4.161, 2.634, 6.399], [5.199, 0.071, 7.548], [8.218, 5.172, 5.614], [0.951, 0.298, 5.895], [2.693, 2.35, 5.728], [10.4, 7.28, 5.615], [2.547, 5.174, 7.158], [3.906, 0.121, 8.526], [0.064, 8.547, 9.55], [8.208, 7.57, 8.515], [5.4, 6.366, 7.081], [3.919, 6.022, 5.031], [6.625, 0.3, 8.256], [1.715, 1.569, 8.056], [1.836, 1.508, 10.401], [4.995, 1.237, 6.422], [9.597, 8.398, 8.245], [3.162, 4.442, 8.486], [3.12, 7.67, 6.959], [1.366, 6.71, 5.213], [5.494, 5.506, 10.258], [5.634, 2.45, 20.297], [2.073, 9.301, 23.907], [2.074, 5.803, 23.912], [2.496, 3.435, 18.132], [4.112, 3.936, 19.813], [2.071, 2.3, 23.908], [7.106, 9.596, 18.063], [0.461, 5.576, 20.259], [4.274, 0.365, 19.834], [0.234, 7.481, 18.586], [2.843, 0.536, 18.359], [3.054, 5.686, 19.759], [4.843, 7.04, 15.225], [4.478, 4.053, 21.898], [5.568, 9.122, 20.098], [9.727, 4.058, 21.897], [3.223, 7.551, 23.483], [3.031, 9.207, 20.062], [0.465, 0.801, 18.365], [9.731, 7.55, 21.898], [5.905, 9.684, 16.474], [3.22, 0.551, 23.48], [6.998, 0.553, 22.094], [1.517, 5.866, 18.417], [0.637, 9.301, 22.378], [5.888, 5.802, 22.382], [4.179, 7.532, 19.79], [9.23, 7.67, 19.843], [9.724, 0.557, 21.895], [1.753, 4.053, 22.093], [9.764, 9.305, 23.846], [9.762, 2.305, 23.848], [8.303, 5.786, 19.976], [9.766, 5.802, 23.854], [3.536, 0.748, 13.758], [0.86, 9.078, 16.673], [1.512, 9.365, 18.566], [9.504, 4.166, 19.77], [7.002, 4.054, 22.092], [3.096, 2.167, 20.22], [0.455, 2.478, 20.149], [5.576, 5.784, 20.209], [4.474, 0.552, 21.898], [7.325, 5.802, 23.911], [4.515, 9.304, 23.856], [2.403, 2.866, 14.901], [6.853, 2.364, 18.68], [8.469, 0.553, 23.48], [0.305, 9.431, 20.225], [4.515, 5.8, 23.851], [8.474, 7.552, 23.482], [1.758, 7.552, 22.092], [3.22, 4.05, 23.482], [7.321, 2.304, 23.909], [7.005, 7.551, 22.094], [5.884, 2.304, 22.382], [7.324, 9.301, 23.908], [9.461, 0.698, 19.741], [2.91, 5.637, 16.717], [5.886, 9.301, 22.383], [8.344, 2.431, 20.086], [5.74, 0.662, 18.534], [0.635, 2.303, 22.379], [5.311, 3.927, 18.156], [8.472, 4.053, 23.481], [1.749, 0.552, 22.091], [3.678, 3.474, 16.243], [0.637, 5.804, 22.382], [8.17, 0.889, 18.099], [6.727, 5.812, 18.512], [4.48, 7.558, 21.901], [4.511, 2.302, 23.85], [8.336, 9.512, 19.844], [9.284, 3.875, 15.184], [10.077, 6.561, 16.052], [5.037, 6.767, 11.228], [9.944, 8.521, 15.682], [4.553, -0.134, 15.421], [3.795, 7.258, 16.632], [5.124, 4.238, 15.145], [7.654, 7.582, 18.454], [8.544, 9.166, 16.597], [6.671, 6.196, 13.485], [7.208, 5.739, 16.299], [7.983, 4.094, 18.1], [5.736, 9.961, 13.93], [8.37, 8.468, 11.314], [8.096, 7.022, 12.577], [4.428, 1.594, 16.225], [5.95, 5.741, 15.01], [2.712, 7.665, 18.156], [4.256, 9.408, 11.533], [5.101, 7.093, 17.954], [1.793, 1.961, 18.936], [5.318, 0.068, 12.357], [9.119, 4.984, 16.456], [10.462, 4.555, 17.921], [9.074, 7.551, 13.925]]}, "run_times": ["melt and quench of 2 cells with the learned potential PET-MAD, 64 runs (170 atoms): 2,487 to 5,472 s each on 4 vCPUs (AMD EPYC, Intel Xeon).", "r²SCAN relaxation, 128 runs (170 atoms): 121 to 1,749 s each on 16 vCPUs (AMD EPYC, Intel Xeon).", "HSE06 single point, 4 runs (170 atoms): 461 to 986 s each on 16 vCPUs (AMD EPYC, Intel Xeon)."]}